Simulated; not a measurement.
{"formula": "Sr4MgRe2O12", "space_group": "R-3m", "property": "effective masses", "method": {"name": "r²SCAN without spin–orbit coupling or phonons, as the bare bands' conductivity masses, averaged over each edge's carriers at 300 K", "program": "The DFT code and BoltzTraP2 26.3.1", "known_error": "We have no test on bands as narrow as its holes', whose masses depend strongly on the functional, and whose real carriers often hop as small polarons, while in our tests the electrons' masses of 12 semiconductors were 8% off HSE06's."}, "notes": ["A carrier's mass is the harmonic mean over directions.", "The distance to the next band is the least at one k-point, among the states within 0.1 eV of the edge.", "Spin–orbit coupling on its heavy atoms can change the masses markedly.", "Coordinates of k are in the reciprocal axes of the conventional cell.", "The remaining notes are on the crystal's structure and ground state.", "The gap in r²SCAN is typically 20 to 30% too narrow, by our tests."], "values": {"electron_mass_mₑ": 1.7, "electron_masses_by_direction_mₑ": {"in the ab plane": 1.4, "along c": 3.5}, "electron_density_of_states_mass_mₑ": 5.9, "effective_density_of_conduction_states_at_300_K_per_cm3": 3.6e+20, "conduction_bottom_at": "near k = (0.42, 0, 1.24)", "distance_to_the_next_conduction_band_eV": 0.09, "hole_mass_mₑ": 3.3, "hole_masses_by_direction_mₑ": {"in the ab plane": 2.8, "along c": 4.8}, "hole_density_of_states_mass_mₑ": 5.2, "effective_density_of_valence_states_at_300_K_per_cm3": 2.9e+20, "valence_top_at": "Γ", "distance_to_the_next_valence_band_eV": 0.0}, "structure": {"cell": {"a": 5.534, "c": 26.797}, "sites": [["Sr", "6c", 0, 0, 0.1324], ["Sr", "6c", 0, 0, 0.2915], ["Mg", "3a", 0, 0, 0], ["Re", "6c", 0, 0, 0.4206], ["O", "18h", 0.1591, 0.8409, 0.623], ["O", "18h", 0.1622, 0.8378, 0.4563]], "relaxed_in": "r²SCAN", "starting_structure": "a calculated one from the Materials Cloud three-dimensional crystals database, as copied in the data set Massive Atomic Diversity"}, "ground_state": {"method": "r²SCAN", "program": "dft", "energy_above_hull_meV_per_atom": 0, "magnetic_order": "none"}, "run_times": {"this_property": ["r²SCAN single point with band energies, 2 runs (19 atoms, 49 k-points): 10 s (bands at 1 k-point) and 18 s (bands at 35 k-points) on 4 vCPUs (AMD EPYC).", "r²SCAN single point with band energies, 4 runs (19 atoms, 49 k-points): from 19 s (bands at 214 k-points) to 25 s (bands at 320 k-points) on 16 vCPUs (AMD EPYC), summing to 86 s.", "BoltzTraP2, band interpolation and Boltzmann transport (19 atoms, 12 bands, 469 irreducible k-points): 7 s on 4 vCPUs (AMD EPYC).", "Together these used 25 vCPU-minutes."]}}